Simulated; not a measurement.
{"formula": "Ba5ZnIn4", "space_group": "P4/mmm", "property": "relaxed structure and formation energy", "method": {"name": "r²SCAN", "program": "dft", "known_error": "On alloys and other crystals with few anions or none in our tests, it missed measured formation enthalpies by 0.05 eV per atom and volumes by 1.5% on average. Its competing phases and elements may have used any of our builds. Put on one zero, their energies agreed within 0.13 meV per atom in nine of ten, but about one magnetic run in fifty ended in another state."}, "notes": ["A learned potential took the relaxation's first steps, and DFT finished it. No distortion of lower symmetry was looked for, except any that an order of spins or orbitals brings, so the crystal may be unstable against one.", "The hull is built from a list of measured and predicted phases of these elements, in the same method. Most of those were relaxed by a learned potential and then loosely by DFT, which in a few left the potential's cell as it was.", "The states at the Fermi level are averaged over about 0.1 eV.", "A label such as Ba1 counts that element's sites, in the structure's order.", "The formation energy is relative to bcc Ba, hcp Zn and tetragonal In.", "Our list of phases has no other structure of this formula, so none was compared."], "structure": {"cell": {"a": 4.206, "c": 21.389}, "sites": [["Ba", "1a", 0, 0, 0], ["Ba", "2g", 0, 0, 0.2028], ["Ba", "2g", 0, 0, 0.4056], ["Zn", "1d", 0.5, 0.5, 0.5], ["In", "2h", 0.5, 0.5, 0.1011], ["In", "2h", 0.5, 0.5, 0.3043]], "relaxed_in": "r²SCAN", "before_relaxation": {"source": "a calculated one from the Alexandria database", "space_group": "P4/mmm", "cell": {"a": 4.242, "c": 21.3}, "sites": [["Ba", "1a", 0, 0, 0], ["Ba", "2g", 0, 0, 0.2025], ["Ba", "2g", 0, 0, 0.4044], ["Zn", "1d", 0.5, 0.5, 0.5], ["In", "2h", 0.5, 0.5, 0.1015], ["In", "2h", 0.5, 0.5, 0.3031]]}}, "values": {"formation_energy_eV_per_atom": -0.443, "energy_above_hull_meV_per_atom": 64, "cohesive_energy_eV_per_atom": 2.57, "band_gap_eV": 0.0, "states_at_fermi_level_per_eV_per_atom": 0.77, "unenhanced_sommerfeld_coefficient_mJ_per_K2_per_mol_of_atoms": 1.83, "density_g_per_cm3": 5.31, "volume_Å3_per_atom": 37.84, "magnetic_order": "none", "dimensions_of_bonding": 3, "is_polar": false, "nearest_neighbours_Å": {"Ba–Zn": 3.59, "Ba–In": 3.68}, "neighbours": {"Ba1": "8 In at 3.68 Å and 6 Ba (4 at 4.21 and 2 at 4.34 Å)", "Ba2": "8 In at 3.68 Å and 6 Ba (4 at 4.21 and 2 at 4.34 Å)", "Ba3": "4 Zn at 3.59 Å, 4 In at 3.68 Å and 6 Ba (1 at 4.04, 4 at 4.21 and 1 at 4.34 Å)", "Zn": "8 Ba at 3.59 Å [cube]", "In1": "8 Ba at 3.68 Å", "In2": "8 Ba at 3.68 Å"}, "lowest_mixture_of_other_formulas": [{"formula": "BaIn", "space_group": "Cmcm", "share_of_atoms": 0.697, "formation_energy_eV_per_atom": -0.579, "structure_is_from": "the Materials Project"}, {"formula": "Ba28In11", "space_group": "Imm2", "share_of_atoms": 0.183, "formation_energy_eV_per_atom": -0.395, "structure_is_by_analogy": true}, {"formula": "BaZn5", "space_group": "Cmcm", "share_of_atoms": 0.12, "formation_energy_eV_per_atom": -0.26, "structure_is_from": "the Materials Project"}], "energy_above_that_mixture_meV_per_atom": 64}, "notes_on_the_results": {"notes": ["The relaxed crystal is itself among the listed phases, one from Alexandria.", "No moments survive from a start with parallel spins. The first, coarse run had moments, which died in the relaxation."]}, "run_times": {"relaxation_and_ground_state": ["The learned potential PET-MAD, first guess at the structure, which DFT may not use (10 atoms): 12 s on 4 vCPUs (AMD EPYC).", "r²SCAN single point, 3 runs (10 atoms): from 14 s (98 k-points, light settings) to 23 s (98 k-points, spin-polarised, light settings) on 4 vCPUs (AMD EPYC), summing to 57 s.", "r²SCAN relaxation, 3 runs (10 atoms): from 18 s (256 k-points, 5 steps) to 24 s (98 k-points, spin-polarised, 6 steps) on 16 vCPUs (AMD EPYC), summing to 65 s.", "r²SCAN single point with band energies (10 atoms, 128 k-points, bands at 77 k-points): 15 s on 16 vCPUs (AMD EPYC).", "Together these used 26 vCPU-minutes."]}}